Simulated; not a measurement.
{"series": "Wet etching of SiH(SiH₃)(OH)–SiH₃, with 3 further water molecules", "what_changes": "the etchant", "about": "These values are gathered from the members' own records, and the series may have further members that aren't given here. A pair of members is compared in the methods that have both. The methods disagree on it if two put it in opposite orders, each by more than any stated margin, and it's otherwise too close to tell if one is within that margin. Signs are counted likewise. A percentage is null where the mean size is within the margin. Agreement between methods doesn't show that they're right.", "quantities": [{"quantity": "the free-energy barrier at 25 °C, in kJ/mol, as the largest rise from the separate reactants, their complex or an intermediate", "methods_and_checks": ["Each cluster is a free molecule, whose name gives the bond that breaks after a dash, or as atoms 1 and 2 of its SMILES, and one step's rate isn't a film's etch rate. The functionals' values are def2-TZVPD single points by PySCF 2.15.1, in SMD water unless another continuum is named, on B3LYP-D4's structures, which a learned potential proposed, and with B3LYP-D4's vibrations. Any CCSD(T) is Psi4 1.11's DLPNO, with MP2's correction to the basis limit and ωB97M-V's solvation. The separate reactants are the cluster alone, and the etchant with its waters, each at 1 mol/L but for water, which is pure. Every method's barrier is along the path whose top is the lowest found by ωB97M-V, though it may start from a minimum beside that path, and every method's highest free energy is on that same path, which needn't be the lowest by the other methods. These calculations missed their check against measurements. ωB97M-V's barriers are 13 kJ/mol (17%) off on average for molecules in water, and order 49 of 53 clearly different pairs rightly, but its differences are about as far off as the measured ones are large. Against films' etch rates it's 27 kJ/mol (30%) off for Si, Ge and their compounds, and 44 (54%) too low for metals' oxides. It orders only 24 of 35 clear pairs of films rightly, and wrongly makes nitride faster than silica in dilute HF, and Ge slower than Si in H₂O₂.", {"for": ["OH⁻", "H₃O⁺ (hydrolysis)", "water, helped by H₃PO₄", "water, helped by NH₃", "OH⁻ with N(CH₃)₄⁺"], "about": "Water's own path also runs in such a bath, so a barrier above water's doesn't mean that this etchant slows the step."}, {"for": ["H₃O⁺ (hydrolysis)"], "about": "H₃O⁺ has to stay beside the bond, and one of its own few waters attacks, so its barrier is probably higher than in a bath. "}, {"for": ["HF with H₃O⁺", "F⁻ with NH₄⁺", "HF₂⁻ with NH₄⁺", "OH⁻ with N(CH₃)₄⁺", "H₂O₂ with HF, as an oxidant", "H₂O₂ with F⁻, as an oxidant", "H₂O₂ with NH₃, as an oxidant", "H₂O₂ with HCl, as an oxidant", "peracetic acid with HF, as an oxidant", "H₂SO₅, as an oxidant"], "about": "The etchant's parts start together, and the cost of bringing them together from a dilute bath is left out."}, {"for": ["H₂O₂, as an oxidant", "HO₂⁻, as an oxidant", "peracetic acid, as an oxidant", "H₂O₂ with HF, as an oxidant", "H₂O₂ with F⁻, as an oxidant", "H₂O₂ with NH₃, as an oxidant", "H₂O₂ with HCl, as an oxidant", "peracetic acid with HF, as an oxidant", "H₂SO₅, as an oxidant"], "about": "In our oxidations by peroxides, ωB97M-V is on average 14 kJ/mol (about 12% of the barrier) above CCSD(T) at 100 highest saddles whose O–O is over 1.7 Å, by up to 49, but on average level with it at 292 shorter ones. So a barrier with a long O–O is probably too high, and its choice between two mechanisms with unlike O–O lengths is unreliable."}, {"for": ["H₂O₂, as an oxidant", "HO₂⁻, as an oxidant", "peracetic acid, as an oxidant", "H₂O₂ with HF, as an oxidant", "H₂O₂ with F⁻, as an oxidant", "H₂O₂ with NH₃, as an oxidant", "H₂O₂ with HCl, as an oxidant", "peracetic acid with HF, as an oxidant", "H₂SO₅, as an oxidant", "ClO⁻, as an oxidant"], "about": "The products' complex is the lowest oxidised form that was found, which may lie further steps beyond the last saddle."}, {"for": ["ClO⁻, as an oxidant"], "about": "The search sought only the transfer of the oxidant's O, and not of its Cl, which may be much faster."}], "members": [{"member": "water", "note": "Associative.", "ωB97M-V": 100.0, "PBE0-D3(BJ)": 100.6, "r²SCAN-D4": 99.6, "LC-ωPBE-D3(BJ)": 114.8, "CCSD(T)": 114.3, "ωB97M-V in C-PCM": 110.9}, {"member": "OH⁻", "note": "Associative.", "ωB97M-V": 48.9, "PBE0-D3(BJ)": 55.7, "r²SCAN-D4": 53.7, "LC-ωPBE-D3(BJ)": 52.2, "CCSD(T)": 58.4, "ωB97M-V in C-PCM": 49.7}, {"member": "H₃O⁺ (hydrolysis)", "note": "Associative. Its record lists a doubt.", "PBE0-D3(BJ)": 150.6, "r²SCAN-D4": 149.3, "LC-ωPBE-D3(BJ)": 167.8, "CCSD(T)": 167.3, "ωB97M-V in C-PCM": 171.2}, {"member": "HF", "note": "Associative.", "ωB97M-V": 84.7, "PBE0-D3(BJ)": 89.5, "r²SCAN-D4": 86.8, "LC-ωPBE-D3(BJ)": 102.6, "CCSD(T)": 97.1, "ωB97M-V in C-PCM": 96.1}, {"member": "F⁻", "note": "Associative. Its record lists a doubt.", "ωB97M-V": 54.7, "PBE0-D3(BJ)": 62.7, "r²SCAN-D4": 56.3, "LC-ωPBE-D3(BJ)": 80.7, "CCSD(T)": 63.8, "ωB97M-V in C-PCM": 46.5}, {"member": "HF₂⁻", "note": "Associative.", "ωB97M-V": 70.8, "PBE0-D3(BJ)": 71.6, "r²SCAN-D4": 65.7, "LC-ωPBE-D3(BJ)": 90.9, "CCSD(T)": 86.7, "ωB97M-V in C-PCM": 65.8}, {"member": "HF with H₃O⁺", "note": "Associative. Its zero leaves out the coming together of HF and H₃O⁺ from a dilute bath, whose free energy is +21 kJ/mol by ωB97M-V at 1 mol/L, from three waters round each.", "ωB97M-V": 108.2, "PBE0-D3(BJ)": 111.3, "r²SCAN-D4": 110.8, "LC-ωPBE-D3(BJ)": 122.5, "CCSD(T)": 122.6, "ωB97M-V in C-PCM": 132.3}, {"member": "F⁻ with NH₄⁺", "note": "Associative. Its zero leaves out the coming together of F⁻ and NH₄⁺ from a dilute bath, whose free energy is −6 kJ/mol by ωB97M-V at 1 mol/L, from three waters round each.", "ωB97M-V": 71.4, "PBE0-D3(BJ)": 71.6, "r²SCAN-D4": 74.2, "LC-ωPBE-D3(BJ)": 91.7, "CCSD(T)": 83.4, "ωB97M-V in C-PCM": 62.0}, {"member": "HF₂⁻ with NH₄⁺", "note": "Associative. Its zero leaves out the coming together of HF₂⁻ and NH₄⁺ from a dilute bath, whose free energy is +11 kJ/mol by ωB97M-V at 1 mol/L, from three waters round each.", "ωB97M-V": 76.1, "PBE0-D3(BJ)": 82.8, "r²SCAN-D4": 78.5, "LC-ωPBE-D3(BJ)": 97.2, "ωB97M-V in C-PCM": 77.7}, {"member": "H₃PO₄", "note": "Direct.", "ωB97M-V": 107.6, "PBE0-D3(BJ)": 106.0, "r²SCAN-D4": 106.4, "LC-ωPBE-D3(BJ)": 120.7, "CCSD(T)": 122.9, "ωB97M-V in C-PCM": 112.9}, {"member": "water, helped by H₃PO₄", "note": "Associative.", "ωB97M-V": 105.7, "PBE0-D3(BJ)": 102.7, "r²SCAN-D4": 101.4, "LC-ωPBE-D3(BJ)": 115.6, "CCSD(T)": 124.7, "ωB97M-V in C-PCM": 108.8}, {"member": "water, helped by NH₃", "note": "Associative.", "ωB97M-V": 51.8, "PBE0-D3(BJ)": 53.1, "r²SCAN-D4": 51.8, "LC-ωPBE-D3(BJ)": 66.2, "CCSD(T)": 64.7, "ωB97M-V in C-PCM": 52.4}, {"member": "OH⁻ with N(CH₃)₄⁺", "note": "Associative. Its zero leaves out the coming together of C₄H₁₂N⁺ and OH⁻ from a dilute bath, whose free energy is +6 kJ/mol by ωB97M-V at 1 mol/L, from three waters round each.", "ωB97M-V": 53.0, "PBE0-D3(BJ)": 57.9, "r²SCAN-D4": 55.4, "LC-ωPBE-D3(BJ)": 53.1, "ωB97M-V in C-PCM": 54.4}, {"member": "NH₂O⁻", "note": "Associative.", "ωB97M-V": 28.0, "PBE0-D3(BJ)": 42.0, "r²SCAN-D4": 44.8, "LC-ωPBE-D3(BJ)": 47.2, "CCSD(T)": 38.7, "ωB97M-V in C-PCM": 33.4}, {"member": "H₂O₂, as an oxidant", "note": "Oxidation in one step. Its record lists a doubt.", "ωB97M-V": 107.2, "PBE0-D3(BJ)": 95.0, "r²SCAN-D4": 63.5, "LC-ωPBE-D3(BJ)": 126.9, "CCSD(T)": 106.5, "ωB97M-V in C-PCM": 111.1}, {"member": "HO₂⁻, as an oxidant", "note": "Oxidation in several steps.", "ωB97M-V": 28.8, "PBE0-D3(BJ)": 38.4, "r²SCAN-D4": 33.1, "LC-ωPBE-D3(BJ)": 52.7, "CCSD(T)": 34.1, "ωB97M-V in C-PCM": 26.9}, {"member": "peracetic acid, as an oxidant", "note": "Oxidation in several steps.", "ωB97M-V": 84.4, "PBE0-D3(BJ)": 75.3, "r²SCAN-D4": 60.0, "LC-ωPBE-D3(BJ)": 101.9, "ωB97M-V in C-PCM": 91.1}, {"member": "H₂O₂ with HF, as an oxidant", "note": "Oxidation in one step. Its zero leaves out the coming together of HF and H₂O₂ from a dilute bath, whose free energy is +10 kJ/mol by ωB97M-V at 1 mol/L, from three waters round each.", "ωB97M-V": 98.0, "PBE0-D3(BJ)": 86.9, "r²SCAN-D4": 59.9, "LC-ωPBE-D3(BJ)": 114.6, "CCSD(T)": 98.4, "ωB97M-V in C-PCM": 101.7}, {"member": "H₂O₂ with F⁻, as an oxidant", "note": "Oxidation in several steps. Its zero leaves out the coming together of F⁻ and H₂O₂ from a dilute bath, whose free energy is −6 kJ/mol by ωB97M-V at 1 mol/L, from three waters round each.", "ωB97M-V": 88.5, "PBE0-D3(BJ)": 78.2, "LC-ωPBE-D3(BJ)": 114.1, "CCSD(T)": 81.0, "ωB97M-V in C-PCM": 76.9}, {"member": "H₂O₂ with NH₃, as an oxidant", "note": "Oxidation in several steps. Its zero leaves out the coming together of NH₃ and H₂O₂ from a dilute bath, whose free energy is +3 kJ/mol by ωB97M-V at 1 mol/L, from three waters round each.", "ωB97M-V": 48.5, "PBE0-D3(BJ)": 42.9, "r²SCAN-D4": 33.1, "LC-ωPBE-D3(BJ)": 68.5, "ωB97M-V in C-PCM": 50.7}, {"member": "H₂O₂ with HCl, as an oxidant", "note": "Oxidation in several steps. Its zero leaves out the coming together of Cl⁻, H₃O⁺ and H₂O₂ from a dilute bath, whose free energy is +42 kJ/mol by ωB97M-V at 1 mol/L, from three waters round each.", "ωB97M-V": 99.8, "PBE0-D3(BJ)": 97.3, "r²SCAN-D4": 74.3, "LC-ωPBE-D3(BJ)": 116.6, "ωB97M-V in C-PCM": 96.0}, {"member": "peracetic acid with HF, as an oxidant", "note": "Oxidation in several steps. Its zero leaves out the coming together of C₂H₄O₃ and HF from a dilute bath, whose free energy is +7 kJ/mol by ωB97M-V at 1 mol/L, from three waters round each.", "ωB97M-V": 81.9, "PBE0-D3(BJ)": 71.4, "r²SCAN-D4": 52.6, "LC-ωPBE-D3(BJ)": 93.3, "ωB97M-V in C-PCM": 85.9}, {"member": "H₂SO₅, as an oxidant", "note": "Oxidation in several steps. Its zero leaves out the coming together of HSO₅⁻ and H₃O⁺ from a dilute bath, whose free energy is +20 kJ/mol by ωB97M-V at 1 mol/L, from three waters round each.", "ωB97M-V": 92.0, "PBE0-D3(BJ)": 77.8, "r²SCAN-D4": 58.2, "LC-ωPBE-D3(BJ)": 110.3, "ωB97M-V in C-PCM": 100.5}, {"member": "ClO⁻, as an oxidant", "note": "Oxidation in one step.", "ωB97M-V": 37.2, "PBE0-D3(BJ)": 42.8, "r²SCAN-D4": 36.0, "LC-ωPBE-D3(BJ)": 45.3, "CCSD(T)": 42.7, "ωB97M-V in C-PCM": 35.8}]}, {"quantity": "the path's highest free energy above the separate reactants at 25 °C, in kJ/mol", "methods_and_checks": ["Each cluster is a free molecule, whose name gives the bond that breaks after a dash, or as atoms 1 and 2 of its SMILES, and one step's rate isn't a film's etch rate. The functionals' values are def2-TZVPD single points by PySCF 2.15.1, in SMD water unless another continuum is named, on B3LYP-D4's structures, which a learned potential proposed, and with B3LYP-D4's vibrations. Any CCSD(T) is Psi4 1.11's DLPNO, with MP2's correction to the basis limit and ωB97M-V's solvation. The separate reactants are the cluster alone, and the etchant with its waters, each at 1 mol/L but for water, which is pure. Every method's barrier is along the path whose top is the lowest found by ωB97M-V, though it may start from a minimum beside that path, and every method's highest free energy is on that same path, which needn't be the lowest by the other methods. These calculations missed their check against measurements. ωB97M-V's barriers are 13 kJ/mol (17%) off on average for molecules in water, and order 49 of 53 clearly different pairs rightly, but its differences are about as far off as the measured ones are large. Against films' etch rates it's 27 kJ/mol (30%) off for Si, Ge and their compounds, and 44 (54%) too low for metals' oxides. It orders only 24 of 35 clear pairs of films rightly, and wrongly makes nitride faster than silica in dilute HF, and Ge slower than Si in H₂O₂.", {"for": ["OH⁻", "H₃O⁺ (hydrolysis)", "water, helped by H₃PO₄", "water, helped by NH₃", "OH⁻ with N(CH₃)₄⁺"], "about": "Water's own path also runs in such a bath, so a barrier above water's doesn't mean that this etchant slows the step."}, {"for": ["H₃O⁺ (hydrolysis)"], "about": "H₃O⁺ has to stay beside the bond, and one of its own few waters attacks, so its barrier is probably higher than in a bath. "}, {"for": ["HF with H₃O⁺", "F⁻ with NH₄⁺", "HF₂⁻ with NH₄⁺", "OH⁻ with N(CH₃)₄⁺", "H₂O₂ with HF, as an oxidant", "H₂O₂ with F⁻, as an oxidant", "H₂O₂ with NH₃, as an oxidant", "H₂O₂ with HCl, as an oxidant", "peracetic acid with HF, as an oxidant", "H₂SO₅, as an oxidant"], "about": "The etchant's parts start together, and the cost of bringing them together from a dilute bath is left out."}, {"for": ["H₂O₂, as an oxidant", "HO₂⁻, as an oxidant", "peracetic acid, as an oxidant", "H₂O₂ with HF, as an oxidant", "H₂O₂ with F⁻, as an oxidant", "H₂O₂ with NH₃, as an oxidant", "H₂O₂ with HCl, as an oxidant", "peracetic acid with HF, as an oxidant", "H₂SO₅, as an oxidant"], "about": "In our oxidations by peroxides, ωB97M-V is on average 14 kJ/mol (about 12% of the barrier) above CCSD(T) at 100 highest saddles whose O–O is over 1.7 Å, by up to 49, but on average level with it at 292 shorter ones. So a barrier with a long O–O is probably too high, and its choice between two mechanisms with unlike O–O lengths is unreliable."}, {"for": ["H₂O₂, as an oxidant", "HO₂⁻, as an oxidant", "peracetic acid, as an oxidant", "H₂O₂ with HF, as an oxidant", "H₂O₂ with F⁻, as an oxidant", "H₂O₂ with NH₃, as an oxidant", "H₂O₂ with HCl, as an oxidant", "peracetic acid with HF, as an oxidant", "H₂SO₅, as an oxidant", "ClO⁻, as an oxidant"], "about": "The products' complex is the lowest oxidised form that was found, which may lie further steps beyond the last saddle."}, {"for": ["ClO⁻, as an oxidant"], "about": "The search sought only the transfer of the oxidant's O, and not of its Cl, which may be much faster."}], "members": [{"member": "water", "ωB97M-V": 100.0, "PBE0-D3(BJ)": 100.6, "r²SCAN-D4": 99.6, "LC-ωPBE-D3(BJ)": 114.8, "CCSD(T)": 114.3, "ωB97M-V in C-PCM": 110.9}, {"member": "OH⁻", "ωB97M-V": 34.5, "PBE0-D3(BJ)": 39.9, "r²SCAN-D4": 34.4, "LC-ωPBE-D3(BJ)": 42.0, "CCSD(T)": 40.8, "ωB97M-V in C-PCM": 31.3}, {"member": "H₃O⁺ (hydrolysis)", "PBE0-D3(BJ)": 150.6, "r²SCAN-D4": 149.3, "LC-ωPBE-D3(BJ)": 167.8, "CCSD(T)": 167.3, "ωB97M-V in C-PCM": 171.2}, {"member": "HF", "ωB97M-V": 84.7, "PBE0-D3(BJ)": 89.5, "r²SCAN-D4": 86.8, "LC-ωPBE-D3(BJ)": 102.6, "CCSD(T)": 97.1, "ωB97M-V in C-PCM": 96.1}, {"member": "F⁻", "ωB97M-V": 54.7, "PBE0-D3(BJ)": 62.7, "r²SCAN-D4": 56.3, "LC-ωPBE-D3(BJ)": 80.7, "CCSD(T)": 63.8, "ωB97M-V in C-PCM": 46.5}, {"member": "HF₂⁻", "ωB97M-V": 70.8, "PBE0-D3(BJ)": 71.6, "r²SCAN-D4": 65.7, "LC-ωPBE-D3(BJ)": 90.9, "CCSD(T)": 86.7, "ωB97M-V in C-PCM": 65.8}, {"member": "HF with H₃O⁺", "ωB97M-V": 108.2, "PBE0-D3(BJ)": 111.3, "r²SCAN-D4": 110.8, "LC-ωPBE-D3(BJ)": 122.5, "CCSD(T)": 122.6, "ωB97M-V in C-PCM": 132.3}, {"member": "F⁻ with NH₄⁺", "ωB97M-V": 71.4, "PBE0-D3(BJ)": 71.6, "r²SCAN-D4": 74.2, "LC-ωPBE-D3(BJ)": 91.7, "CCSD(T)": 83.4, "ωB97M-V in C-PCM": 62.0}, {"member": "HF₂⁻ with NH₄⁺", "ωB97M-V": 76.1, "PBE0-D3(BJ)": 82.8, "r²SCAN-D4": 78.5, "LC-ωPBE-D3(BJ)": 97.2, "ωB97M-V in C-PCM": 77.7}, {"member": "H₃PO₄", "ωB97M-V": 107.6, "PBE0-D3(BJ)": 106.0, "r²SCAN-D4": 106.4, "LC-ωPBE-D3(BJ)": 120.7, "CCSD(T)": 122.9, "ωB97M-V in C-PCM": 112.9}, {"member": "water, helped by H₃PO₄", "ωB97M-V": 105.7, "PBE0-D3(BJ)": 102.7, "r²SCAN-D4": 101.4, "LC-ωPBE-D3(BJ)": 115.6, "CCSD(T)": 124.7, "ωB97M-V in C-PCM": 108.8}, {"member": "water, helped by NH₃", "ωB97M-V": 51.8, "PBE0-D3(BJ)": 53.1, "r²SCAN-D4": 51.8, "LC-ωPBE-D3(BJ)": 66.2, "CCSD(T)": 64.7, "ωB97M-V in C-PCM": 52.4}, {"member": "OH⁻ with N(CH₃)₄⁺", "PBE0-D3(BJ)": 35.4, "r²SCAN-D4": 32.0, "LC-ωPBE-D3(BJ)": 34.7, "ωB97M-V in C-PCM": 29.7}, {"member": "NH₂O⁻", "ωB97M-V": 18.1, "PBE0-D3(BJ)": 29.2, "r²SCAN-D4": 29.7, "LC-ωPBE-D3(BJ)": 41.6, "CCSD(T)": 28.6, "ωB97M-V in C-PCM": 16.7}, {"member": "H₂O₂, as an oxidant", "ωB97M-V": 107.2, "PBE0-D3(BJ)": 95.0, "r²SCAN-D4": 63.5, "LC-ωPBE-D3(BJ)": 126.9, "CCSD(T)": 106.5, "ωB97M-V in C-PCM": 111.1}, {"member": "HO₂⁻, as an oxidant", "ωB97M-V": 28.2, "PBE0-D3(BJ)": 33.2, "r²SCAN-D4": 25.6, "LC-ωPBE-D3(BJ)": 52.7, "CCSD(T)": 33.2, "ωB97M-V in C-PCM": 21.0}, {"member": "peracetic acid, as an oxidant", "ωB97M-V": 84.4, "PBE0-D3(BJ)": 75.3, "r²SCAN-D4": 60.0, "LC-ωPBE-D3(BJ)": 101.9, "ωB97M-V in C-PCM": 91.1}, {"member": "H₂O₂ with HF, as an oxidant", "ωB97M-V": 98.0, "PBE0-D3(BJ)": 86.9, "r²SCAN-D4": 59.9, "LC-ωPBE-D3(BJ)": 114.6, "CCSD(T)": 98.4, "ωB97M-V in C-PCM": 101.7}, {"member": "H₂O₂ with F⁻, as an oxidant", "ωB97M-V": 88.5, "PBE0-D3(BJ)": 78.2, "LC-ωPBE-D3(BJ)": 114.1, "CCSD(T)": 81.0, "ωB97M-V in C-PCM": 76.9}, {"member": "H₂O₂ with NH₃, as an oxidant", "ωB97M-V": 48.5, "PBE0-D3(BJ)": 42.9, "r²SCAN-D4": 33.1, "LC-ωPBE-D3(BJ)": 68.5, "ωB97M-V in C-PCM": 50.7}, {"member": "H₂O₂ with HCl, as an oxidant", "ωB97M-V": 99.8, "PBE0-D3(BJ)": 97.3, "r²SCAN-D4": 74.3, "LC-ωPBE-D3(BJ)": 116.6, "ωB97M-V in C-PCM": 96.0}, {"member": "peracetic acid with HF, as an oxidant", "ωB97M-V": 81.9, "PBE0-D3(BJ)": 71.4, "r²SCAN-D4": 52.6, "LC-ωPBE-D3(BJ)": 93.3, "ωB97M-V in C-PCM": 85.9}, {"member": "H₂SO₅, as an oxidant", "ωB97M-V": 92.0, "PBE0-D3(BJ)": 77.8, "r²SCAN-D4": 58.2, "LC-ωPBE-D3(BJ)": 110.3, "ωB97M-V in C-PCM": 100.5}, {"member": "ClO⁻, as an oxidant", "ωB97M-V": 37.2, "PBE0-D3(BJ)": 42.8, "r²SCAN-D4": 36.0, "LC-ωPBE-D3(BJ)": 45.3, "CCSD(T)": 42.7, "ωB97M-V in C-PCM": 35.8}]}, {"quantity": "the free energy of the whole reaction with the neutral reagent, between separate molecules with no explicit water at 25 °C, in kJ/mol", "methods_and_checks": ["Each cluster is a free molecule, whose name gives the bond that breaks after a dash, or as atoms 1 and 2 of its SMILES, and one step's rate isn't a film's etch rate. The functionals' values are def2-TZVPD single points by PySCF 2.15.1, in SMD water unless another continuum is named, on B3LYP-D4's structures, which a learned potential proposed, and with B3LYP-D4's vibrations. Any CCSD(T) is Psi4 1.11's DLPNO, with MP2's correction to the basis limit and ωB97M-V's solvation. The separate reactants are the cluster alone, and the etchant with its waters, each at 1 mol/L but for water, which is pure.", "Against eight measured equilibria, ωB97M-V's net reactions are 28 kJ/mol (109%) too favourable for the four in which HF replaces a borate's OH, and 6 (47%) off on average for the rest.", {"for": ["HF"], "about": "Against the NBS tables (Wagman et al., J. Phys. Chem. Ref. Data 11, Suppl. 2, 1982), ωB97M-V in SMD hydrates a lone HF 14 kJ/mol (43%) too weakly, and a water 4 kJ/mol (16%) too strongly, which by itself makes the side with HF too high."}], "members": [{"member": "water", "ωB97M-V": -110.0, "PBE0-D3(BJ)": -87.0, "r²SCAN-D4": -100.7, "LC-ωPBE-D3(BJ)": -95.6, "CCSD(T)": -104.3, "ωB97M-V in C-PCM": -114.3}, {"member": "HF", "ωB97M-V": -144.6, "PBE0-D3(BJ)": -120.4, "r²SCAN-D4": -137.8, "LC-ωPBE-D3(BJ)": -129.0, "CCSD(T)": -138.5, "ωB97M-V in C-PCM": -146.0}, {"member": "H₃PO₄", "ωB97M-V": -105.8, "PBE0-D3(BJ)": -83.9, "r²SCAN-D4": -95.1, "LC-ωPBE-D3(BJ)": -95.1, "CCSD(T)": -101.3, "ωB97M-V in C-PCM": -107.5}, {"member": "H₂O₂, as an oxidant", "ωB97M-V": -527.4, "PBE0-D3(BJ)": -500.0, "r²SCAN-D4": -514.3, "LC-ωPBE-D3(BJ)": -516.2, "CCSD(T)": -536.5, "ωB97M-V in C-PCM": -529.4}, {"member": "peracetic acid, as an oxidant", "ωB97M-V": -530.8, "PBE0-D3(BJ)": -501.0, "r²SCAN-D4": -508.2, "LC-ωPBE-D3(BJ)": -520.6, "CCSD(T)": -537.1, "ωB97M-V in C-PCM": -530.8}, {"member": "H₂SO₅, as an oxidant", "ωB97M-V": -549.6, "PBE0-D3(BJ)": -522.0, "r²SCAN-D4": -528.9, "LC-ωPBE-D3(BJ)": -541.9, "CCSD(T)": -556.3, "ωB97M-V in C-PCM": -550.6}], "agreement": {"margin": 4.0, "all methods": {"on_each_member's_sign": {"agree": 6, "disagree": 0}, "on_each_pair's_order": {"agree": 13, "disagree": 1, "too_close_to_tell": 1}}, "PBE0-D3(BJ) against ωB97M-V": {"on_each_member's_sign": {"agree": 6, "disagree": 0}, "on_each_pair's_order": {"agree": 13, "disagree": 0, "too_close_to_tell": 2}, "mean_difference": 25.6, "mean_absolute_difference_as_percent_of_the_mean_size": 7.8, "mean_absolute_difference_in_changes_between_members_as_percent_of_their_mean_size": 1.5}, "r²SCAN-D4 against ωB97M-V": {"on_each_member's_sign": {"agree": 6, "disagree": 0}, "on_each_pair's_order": {"agree": 14, "disagree": 0, "too_close_to_tell": 1}, "mean_difference": 13.9, "mean_absolute_difference_as_percent_of_the_mean_size": 4.2, "mean_absolute_difference_in_changes_between_members_as_percent_of_their_mean_size": 3.0}, "LC-ωPBE-D3(BJ) against ωB97M-V": {"on_each_member's_sign": {"agree": 6, "disagree": 0}, "on_each_pair's_order": {"agree": 13, "disagree": 0, "too_close_to_tell": 2}, "mean_difference": 11.6, "mean_absolute_difference_as_percent_of_the_mean_size": 3.5, "mean_absolute_difference_in_changes_between_members_as_percent_of_their_mean_size": 1.4}, "CCSD(T) against ωB97M-V": {"on_each_member's_sign": {"agree": 6, "disagree": 0}, "on_each_pair's_order": {"agree": 13, "disagree": 0, "too_close_to_tell": 2}, "mean_difference": -0.967, "mean_absolute_difference_as_percent_of_the_mean_size": 2.0, "mean_absolute_difference_in_changes_between_members_as_percent_of_their_mean_size": 3.2}, "ωB97M-V in C-PCM against ωB97M-V": {"on_each_member's_sign": {"agree": 6, "disagree": 0}, "on_each_pair's_order": {"agree": 14, "disagree": 0, "too_close_to_tell": 1}, "mean_difference": -1.73, "mean_absolute_difference_as_percent_of_the_mean_size": 0.5, "mean_absolute_difference_in_changes_between_members_as_percent_of_their_mean_size": 0.6}}}]}